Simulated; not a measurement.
{"formula": "TaPd3", "space_group": "I4/mmm", "property": "relaxed structure and ground state", "method": {"name": "revPBE", "program": "dft", "in_general": "The crystal is relaxed with density functional theory in a plane-wave PAW code, using revPBE, a GGA functional, with spin. DFT starts from a learned potential's guess (PET-MAD or PET-OMat) where that lies near the starting structure, and from the starting structure too where the guess goes far. A few collinear magnetic orders are tried wherever a moment survives, and the relaxation keeps the starting symmetry unless such an order lowers it. All this is at 0 K, for perfectly ordered crystals, without zero-point energy, spin–orbit coupling, a Hubbard U or long-range dispersion forces."}, "values": {"volume_Å3_per_atom": 15.77, "density_g_per_cm3": 13.17, "formation_energy_eV_per_atom": -0.469, "band_gap_eV": 0.0, "magnetic_order": "none"}, "structure": {"cell": {"a": 3.945, "c": 8.106}, "sites": [["Ta", "2a", 0, 0, 0], ["Pd", "2b", 0, 0, 0.5], ["Pd", "4d", 0, 0.5, 0.25]], "relaxed_in": "revPBE", "starting_structure": "a measured one from the Crystallography Open Database", "before_relaxation": {"space_group": "I4/mmm", "cell": {"a": 3.88, "c": 7.978}, "sites": [["Ta", "2a", 0, 0, 0], ["Pd", "2b", 0, 0, 0.5], ["Pd", "4d", 0, 0.5, 0.25]]}}, "measured": ["Measured at an unlisted temperature: a = 3.880 Å and c = 7.978 Å (Transactions of the Metallurgical Society of AIME 227, 1028, 1963; COD 1523443). The relaxed volume is 5.0% larger."], "notes_on_the_results": {"notes": ["Relaxed TaPd₃: space group I4/mmm, 4 atoms in the primitive cell, 15.77 Å³ per atom, 13.17 g/cm³", "Neighbours: Ta has 12 Pd (4 at 2.79 and 8 at 2.83 Å) [cuboctahedron]. Pd1 has 4 Ta at 2.79 Å and 8 Pd at 2.83 Å [cuboctahedron]. Pd2 has 8 Pd (4 at 2.79 and 4 at 2.83 Å) and 4 Ta at 2.83 Å [cuboctahedron]. The shortest Ta–Ta distance is 3.95 Å.", "Formation energy: −0.469 eV per atom, from bcc Ta (space group Im-3m) and fcc Pd (space group Fm-3m, ferromagnetic in revPBE, unlike the real metal).", "Magnetism: no moments. No lower state came from starting with parallel or opposed spins.", "Band gap (revPBE): none, so it is a metal. The density of states at the Fermi level, averaged over about 0.1 eV, is 0.37 per eV per atom."]}, "run_times": {"this_calculation": ["revPBE single point, 8 runs: from 4 s (4 atoms, 128 k-points, spin-polarised) to 10 s (8 atoms, 300 k-points, spin-polarised, light settings) on 4 vCPUs (AMD EPYC), summing to 44 s.", "revPBE relaxation, 2 runs (4 atoms): 5 s (600 k-points, 5 steps) and 11 s (3,456 k-points, 3 steps) on 4 vCPUs (AMD EPYC).", "revPBE single point with band energies (4 atoms, 800 k-points, bands at 278 k-points): 7 s on 4 vCPUs (AMD EPYC).", "Together these used 4.5 vCPU-minutes."]}}